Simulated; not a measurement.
{"formula": "Ca2ScIrO6", "space_group": "C2/m", "property": "band gap", "method": {"name": "HSE06, without phonons or spin–orbit coupling", "program": "dft", "known_error": "In our one test on a magnet of a 4d or 5d metal HSE06's gap was about 2 eV wider than the measured one, and in 44 magnetic insulators of 3d metals it missed by 0.7 eV on average."}, "notes": ["The least direct gap is taken within one spin.", "HSE06's band edges were sought on its k-mesh, at points where the ground state's bands lie at or near their edges, and where its own levels pointed to a narrower gap. So a place that symmetry doesn't fix is usually taken from those bands, and is only rough.", "HSE06 with spin–orbit coupling isn't set up here for magnets.", "Spin–orbit coupling, which is left out, may change this gap.", "An atomic sphere holds only a third to three quarters of a 4d or 5d ion's spin.", "Coordinates of k are in the reciprocal axes of the conventional cell.", "The remaining notes are on the crystal's structure and ground state.", "Without a U, r²SCAN can turn an insulating oxide or halide with moments into a metal.", "The magnetic orders were compared without spin–orbit coupling, which is strong on Ir, and can change which is lowest.", "r²SCAN can give a metal moments that are too large, or that the real one lacks, and can choose the wrong order."], "caution": "Some of these results are doubtful; see the notes after them.", "values": {"band_gap_eV": 0.65, "gap_type": "indirect", "valence_top_at": "near k = (0, 0.37, 0.5)", "conduction_bottom_at": "Γ", "least_direct_gap_eV": 0.92, "least_direct_gap_at": "near k = (0.27, 0.45, −0.36)", "band_gap_with_spin_orbit_eV": null, "sizes_of_the_largest_moments_within_atomic_spheres_μB": {"Ir": 0.92, "O": 0.15}}, "structure": {"cell": {"a": 9.492, "b": 5.552, "c": 5.561, "beta": 125.12}, "sites": [["Ca", "4i", 0.2477, 0, 0.7283], ["Sc", "2a", 0, 0, 0], ["Ir", "2d", 0, 0.5, 0.5], ["O", "4i", 0.2602, 0, 0.1605], ["O", "8j", 0.0555, 0.2547, 0.3129]], "relaxed_in": "r²SCAN", "starting_structure": "a calculated one, made by putting other elements into a structure from the Materials Project or the Crystallography Open Database and relaxing it with the learned potential PET-OMat"}, "ground_state": {"method": "r²SCAN", "program": "dft", "energy_above_hull_meV_per_atom": 21, "band_gap_eV": 0.0, "band_gap_with_spin_orbit_eV": 0.0, "magnetic_order": "ferromagnetic"}, "notes_on_the_results": {"notes": ["Both edges belong to the minority spin.", "HSE06 can hold up moments and open a false gap in a compound of a 4d or 5d metal that is really a metal, as many ruthenates and molybdates are.", "The structure was relaxed as a metal's, since r²SCAN leaves it no gap.", "The remaining notes are on the crystal's structure and ground state.", "The crystal lies 21 meV per atom above another structure of this formula, one from Alexandria in space group P2_1/c.", "By the formula's charges, its Ir has four 5d electrons, and in an octahedron spin–orbit coupling usually leaves such an ion with no moment (J = 0). So the real crystal may well have no moments on Ir, and no order of them. In our tests K₂OsBr₆ and Ba₂YIrO₆ kept their moments even with the coupling, though both are really non-magnetic (Warzanowski et al., doi:10.1103/PhysRevB.108.125120, 2023; and Hammerath et al., arXiv:1707.06027, 2017)."]}, "run_times": {"this_property": ["HSE06 single point with band energies, 3 runs (10 atoms, 5×5×5 k-mesh, spin-polarised): from 71 s (bands at 15 k-points) to 75 s (bands at 14 k-points) on 16 vCPUs (AMD EPYC), summing to 3.6 min.", "PBEsol+U single point, 6 runs (10 atoms, 3×3×3 k-mesh, spin-polarised): 4 to 10 s each on 4 vCPUs, summing to 42 s.", "PBEsol+U search for the lowest filling of the orbitals (10 atoms, 3×3×3 k-mesh, spin-polarised, light settings): 26 s on 4 vCPUs (AMD EPYC 9R45).", "HSE06 single point with band energies (10 atoms, 5×5×5 k-mesh, bands at 13 k-points, spin-polarised): 8.0 min on 16 vCPUs (Intel Xeon).", "Together these used 3.2 vCPU-hours."]}}